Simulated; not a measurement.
{"formula": "YTi2O5", "space_group": "Pmmn", "property": "Raman spectrum", "method": {"name": "harmonic modes at Γ, from force constants by displacements in r²SCAN+U", "program": "The DFT code, with our own scripts for the modes and their symmetries", "known_error": "In our tests on 8 metals, half of 23 measured Raman lines were met within 2.1%, but three were 13 to 15% off; none of those crystals had an imaginary mode at Γ."}, "notes": ["Only a few kinds of bond are examined in naming a mode's motion, so it may also stretch others.", "The lines' areas aren't calculated.", "Scattering by magnons is left out.", "A negative frequency is an imaginary one.", "The k-points can move a metal's low modes far: in our tests a denser mesh raised one by half in one metal, and made a large imaginary one real in another.", "Wavevectors q are in the reciprocal axes of the conventional cell.", "The remaining notes are on the crystal's structure and ground state.", "r²SCAN+U can choose the wrong magnetic order, or give one to a crystal that really has none.", "A U can give moments to a compound with one d electron that really has none, as it does the metal SrVO₃, and VO₂, whose ions really pair."], "caution": "Some of these results are doubtful; see the notes after them.", "structure": {"origin_choice": 2, "cell": {"a": 3.516, "b": 11.726, "c": 4.937}, "sites": [["Y", "2a", 0.25, 0.25, 0.1562], ["Ti", "4e", 0.25, 0.5944, 0.3861], ["O", "2b", 0.25, 0.75, 0.5377], ["O", "4e", 0.25, 0.0794, 0.4361], ["O", "4e", 0.25, 0.6353, 0.0393]], "relaxed_in": "r²SCAN+U (U = 1.4 eV on Ti)", "starting_structure": "a calculated one from the Alexandria database"}, "values": {"lines_allowed_by_symmetry": 24, "strongest_line_cm-1": null, "strongest_line_percent_of_area": null, "strongest_line_efficiency_1e-9_per_cm_per_sr": null, "total_efficiency_1e-9_per_cm_per_sr": null, "lines": [{"frequency_cm-1": -110, "symmetry": "B3g", "kinetic_energy_and_motion": "O 54%, Ti 24%, Y 22%"}, {"frequency_cm-1": 65, "symmetry": "Ag", "kinetic_energy_and_motion": "Y 42%, Ti 29%, O 28%"}, {"frequency_cm-1": 90, "symmetry": "B2g", "kinetic_energy_and_motion": "Y 50%, Ti 26%, O 24%"}, {"frequency_cm-1": 126, "symmetry": "B1g", "kinetic_energy_and_motion": "Ti 63%, O 37%"}, {"frequency_cm-1": 135, "symmetry": "B3g", "kinetic_energy_and_motion": "O 51%, Y 41%"}, {"frequency_cm-1": 176, "symmetry": "B2g", "kinetic_energy_and_motion": "Y 47%, Ti 38%, O 15%"}, {"frequency_cm-1": 200, "symmetry": "B3g", "kinetic_energy_and_motion": "Ti 55%, Y 26%, O 20%"}, {"frequency_cm-1": 229, "symmetry": "Ag", "kinetic_energy_and_motion": "Y 50%, O 33%, Ti 17%"}, {"frequency_cm-1": 246, "symmetry": "B1g", "kinetic_energy_and_motion": "O 73%, Ti 27%"}, {"frequency_cm-1": 251, "symmetry": "B3g", "kinetic_energy_and_motion": "Ti 55%, O 39%"}, {"frequency_cm-1": 257, "symmetry": "B2g", "kinetic_energy_and_motion": "O 80%, Ti 20%"}, {"frequency_cm-1": 281, "symmetry": "Ag", "kinetic_energy_and_motion": "Ti 75%, O 19%"}, {"frequency_cm-1": 359, "symmetry": "Ag", "kinetic_energy_and_motion": "O 92%"}, {"frequency_cm-1": 366, "symmetry": "B2g", "kinetic_energy_and_motion": "O 93%"}, {"frequency_cm-1": 374, "symmetry": "B3g", "kinetic_energy_and_motion": "O 86%"}, {"frequency_cm-1": 403, "symmetry": "Ag", "kinetic_energy_and_motion": "O 79%, Ti 20%"}, {"frequency_cm-1": 443, "symmetry": "B3g", "kinetic_energy_and_motion": "O 88%; stretches Ti–O"}, {"frequency_cm-1": 464, "symmetry": "Ag", "kinetic_energy_and_motion": "O 84%, Ti 16%"}, {"frequency_cm-1": 508, "symmetry": "Ag", "kinetic_energy_and_motion": "O 86%; stretches Ti–O"}, {"frequency_cm-1": 567, "symmetry": "B3g", "kinetic_energy_and_motion": "O 91%; stretches Ti–O"}, {"frequency_cm-1": 601, "symmetry": "B1g", "kinetic_energy_and_motion": "O 90%; stretches Ti–O"}, {"frequency_cm-1": 607, "symmetry": "B2g", "kinetic_energy_and_motion": "O 89%; stretches Ti–O"}, {"frequency_cm-1": 705, "symmetry": "B3g", "kinetic_energy_and_motion": "O 71%, Ti 29%; stretches Ti–O"}, {"frequency_cm-1": 792, "symmetry": "Ag", "kinetic_energy_and_motion": "O 79%, Ti 21%; stretches Ti–O"}], "optical_modes_by_where_symmetry_allows_them": {"Raman": "8Ag + 3B1g + 5B2g + 8B3g", "infrared": "7B1u + 7B2u + 4B3u", "neither Raman nor infrared": "3Au"}}, "ground_state": {"method": "r²SCAN+U", "program": "dft", "energy_above_hull_meV_per_atom": 87, "magnetic_order": "ferromagnetic", "kind_of_order_is_decided_in_this_method": false}, "notes_on_the_results": {"notes": ["In frozen waves, with the same functional and other k-points, the mode nearest to the one at 110i cm⁻¹ lies at 81i, so that frequency is doubtful.", "In r²SCAN+U the crystal has no gap, so any laser would be in resonance.", "An imaginary frequency means that in r²SCAN+U the crystal would distort along that vibration. Moving the atoms along the vibration at 778i cm⁻¹ would lower the space group to Pmn2_1.", "An imaginary mode, B2u at 778i cm⁻¹, isn't Raman-active, and so isn't among the lines.", "Its harmonic spectrum, by frozen waves, has a mode of 762i cm⁻¹ at q = (1/4, 1/4, 1/4), so the crystal may distort at 0 K, and all of this is for the undistorted structure. With a Hubbard U, so large an imaginary mode probably means that the electrons' calculated state is itself unstable, or nearly so, to an order of charges or orbitals that its cell or symmetry leaves out. It then doesn't show that the real crystal distorts. The numbers here are for that same state, and may be far off. r²SCAN can invent an imaginary mode in a magnetic metal: in our test it gave a stable ferromagnet (hcp Co) a large one, in two programs.", "The remaining notes are on the crystal's structure and ground state.", "The magnetic order is undecided, since the lowest states are too close to rank with confidence.", "The crystal comes out as a metal with its U, which suits insulators: a U favours moments, and an order of charges or orbitals that would open a gap can be missed."]}, "run_times": {"this_property": ["r²SCAN+U finite-difference Γ-point phonons with their ground state (16 atoms, 420 k-points, spin-polarised): 63 min on 16 vCPUs (Intel Xeon)."]}}